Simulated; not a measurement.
{"formula": "CaSiO3", "space_group": "P-1", "property": "band gap's change with temperature", "method": {"name": "the non-adiabatic theory of Allen, Heine and Cardona, with r²SCAN's electrons and harmonic phonons from displaced atoms in a supercell", "program": "VASP 6.6.1, with our DFT code for the Born charges and the electronic permittivity; UPET 0.3.1 for the learned potentials; phonopy 4.13.0 to test the phonons; and our own scripts for the force constants, the longest polar waves and Fröhlich's estimate", "known_error": "In our tests on tetrahedral group IV, III–V and II–VI semiconductors, 12 slopes near 300 K were typically 12% off measurement, mostly too gentle, and 15 zero-point shifts 40% off (most against the values in Miglio et al., arXiv:2011.12765), mostly too large in size, but other crystals may err far more: in LiH the method missed nearly all of the gap's measured fall from 0 to 300 K."}, "notes": ["Each shift, and each change of the cell, is from the static crystal, whose atoms are at rest. A band edge's shift is positive upward in energy. The edges' wave vectors are the ground state's, and a real or warm crystal may order its valleys otherwise. Excitons, spin–orbit coupling and the phonons' anharmonicity are left out.", "The phonons were calculated in one supercell, of 120 atoms and with one wave vector for its electrons, and interpolated to a mesh of 12×12×8, with a correction for longer polar waves.", "A broadening of the levels by 20 meV leaves the polar phonons' part of the slope unsure by about 20%, and usually too steep.", "Fröhlich's binding, αħω, is what the field of the polar phonons alone would give a carrier at its band edge, and is only for comparison. Its mass is the square of the mean of √m over directions and over the edge's bands, a polar phonon's energy from the edge.", "The remaining notes are on the crystal's structure and ground state.", "A real form can lie above another if it is made at high pressure or temperature. DFT can also misrank two forms, as r²SCAN puts rutile above anatase, and hcp Co above bcc.", "The gap in r²SCAN is typically 20 to 30% too narrow, by our tests."], "caution": "Some of these results are doubtful; see the notes after them.", "structure": {"cell": {"a": 6.654, "b": 6.696, "c": 9.274, "alpha": 69.76, "beta": 83.46, "gamma": 75.98}, "sites": [["Ca", "2i", 0.074, 0.4217, 0.3353], ["Ca", "2i", 0.2378, 0.2553, 0.0006], ["Ca", "2i", 0.4098, 0.768, 0.3525], ["Si", "2i", 0.0432, 0.0218, 0.6986], ["Si", "2i", 0.2704, 0.7737, 0.9844], ["Si", "2i", 0.3929, 0.6609, 0.7063], ["O", "2i", 0.0428, 0.7306, 0.4037], ["O", "2i", 0.1282, 0.6002, 0.0602], ["O", "2i", 0.1367, 0.0044, 0.8627], ["O", "2i", 0.1394, 0.1107, 0.2641], ["O", "2i", 0.2454, 0.9011, 0.6133], ["O", "2i", 0.2677, 0.471, 0.7432], ["O", "2i", 0.3858, 0.8434, 0.0947], ["O", "2i", 0.4124, 0.3836, 0.4058], ["O", "2i", 0.4537, 0.6899, 0.8648]], "relaxed_in": "r²SCAN", "starting_structure": "a measured one from the Crystallography Open Database"}, "values": {"slope_at_300_K_meV_per_K": null, "zero_point_shift_meV": null, "shift_at_300_K_meV": null, "change_from_0_to_300_K_meV": null, "band_gap_at_300_K_in_r²SCAN_eV": null, "by_vibrations_at_a_fixed_lattice": {"slope_at_300_K_meV_per_K": -1.14, "zero_point_shift_meV": -743, "shift_at_300_K_meV": -933}, "valence_edge_at_a_fixed_lattice": {"at": "Γ", "slope_at_300_K_meV_per_K": 0.75, "zero_point_shift_meV": 508, "shift_at_300_K_meV": 637}, "conduction_edge_at_a_fixed_lattice": {"at": "Γ", "slope_at_300_K_meV_per_K": -0.39, "zero_point_shift_meV": -234, "shift_at_300_K_meV": -296}, "frohlich_coupling": {"hole": 8.2, "electron": 2.6}, "frohlich_binding_meV": {"hole": 518, "electron": 165}, "frohlich_mass_m_e": {"hole": 4.9, "electron": 0.5}, "mean_electronic_permittivity": 2.8, "mean_static_permittivity": 8.7, "mean_polar_phonon_meV": 63, "mean_phonon_meV": 57, "rms_displacement_along_one_axis_pm": {"O": {"0 K": 5.7, "300 K": 9.0}, "Si": {"0 K": 4.2, "300 K": 7.2}, "Ca": {"0 K": 4.9, "300 K": 8.8}}}, "measured": ["Measured: static permittivity 6.6 (wollastonite).", "Measured: static permittivity 6.6 (wollastonite, ceramic, at 1 MHz).", "Measured: static permittivity 6.17 (wollastonite, 293 K)."], "ground_state": {"method": "r²SCAN", "program": "our DFT code", "energy_above_hull_meV_per_atom": 14, "band_gap_eV": 5.55, "magnetic_order": "none"}, "notes_on_the_results": {"notes": ["The thermal expansion is left out, since in the learned potential PET-OMAD, which relaxes the structure in place of DFT, some modes change so steeply with strain that the approximation fails by 300 K, as it does near a soft mode or in a very anharmonic crystal.", "Taken at face value it gives a mean linear coefficient of 0.0 × 10⁻⁶/K.", "Without the expansion there are no totals, and the values at a fixed lattice aren't those of a real crystal.", "Halving that mesh moves the shifts at 0 and 300 K by 24 and 17 meV, and the slope by 0.04 meV/K.", "A hole couples so strongly that it may well trap itself, which this theory leaves out.", "In VASP's runs for the vibrations, the gap between the wave vectors of the ground state's edges is 5.55 eV before any shift.", "The remaining notes are on the crystal's structure and ground state.", "The crystal lies 14 meV per atom above another structure of this formula, a measured one (COD 9005777) in space group P-1 too but with its atoms arranged differently."]}, "run_times": {"this_property": ["Our DFT code, r²SCAN single point (30 atoms, 32 k-points): 10 s on 16 vCPUs (AMD EPYC).", "Our DFT code, r²SCAN DFPT permittivity and Born charges with their ground state (30 atoms, 32 k-points, further k-points of its own for the field's response): 17 s on 16 vCPUs (AMD EPYC).", "The learned potential PET-OMAD, relaxation, and quasi-harmonic phonons in supercells (30-atom unit cell): 5.7 min on 16 vCPUs (Intel Xeon).", "Our DFT code, r²SCAN single point with band energies, 2 runs (30 atoms, 32 k-points, bands at 15 k-points): 37 to 61 s each on 4 vCPUs (Intel Xeon)."]}}